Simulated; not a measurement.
{"formula": "CsCaF3", "space_group": "Pm-3m", "property": "point defect", "of": {"defect": "Na on Ca's site"}, "method": {"name": "r²SCAN supercell at one k-point, searched from several starting structures in PBEsol, corrected for its size, and set against HSE06's band edges", "program": "VASP 6.6.1, with our DFT code for the band edges and the permittivity, and pydefect 0.10.1 for the correction", "known_error": "Twenty-four acceptors' levels were 0.26 eV from measured ones on average, and mostly too deep, and localised holes were up to 0.8 eV too deep; formation energies were 0.5 eV off for Schottky and Frenkel pairs, nearly all in halides, and a like calculation of neutral oxygen vacancies was 0.8 eV off."}, "notes": ["The remaining notes are on the crystal's structure and ground state.", "The gap of a halide in r²SCAN is typically 25 to 35% too narrow, by our tests."], "caution": "Some of these results are doubtful; see the notes after them.", "values": {"host_band_gap_eV": 9.24, "stable_charges": [0, -1], "further_charges_may_be_stable": true, "transition_levels": [{"charges": "0/-1", "above_valence_band_eV": 2.49, "below_conduction_band_eV": 6.75, "kind": "hole localised at the defect"}], "formation_energy_with_fermi_level_at_valence_band_top_eV": {"0": 0.43, "-1": 2.92}, "formation_energy_with_fermi_level_in_mid_gap_eV": -1.7, "growth_for_these_energies": {"favours_the_defect": "most", "chemical_potentials_from_elements_at_0_K_eV": {"Na": -4.81, "Ca": -10.77}, "in_equilibrium_with": ["F₂ gas at 1000 K and 1 bar", "solid NaF from the Materials Project", "solid Cs₃Ca₂F₇ from OQMD"]}, "unpaired_electrons": {"0": 1, "-1": 0}, "capture_of_a_carrier": {"charge_before": 0, "captures": "electron", "zero_phonon_line_eV": 6.75, "relaxation_energy_eV": 2.84, "mean_phonon_energy_meV": 43, "huang_rhys_factor": 66.1, "classical_barrier_to_nonradiative_capture_eV": 1.35, "emission_peak_if_radiative_eV": 3.91, "emission_width_at_300_K_eV": 1.0}}, "structure": {"cell": {"a": 4.517}, "sites": [["Cs", "1a", 0, 0, 0], ["Ca", "1b", 0.5, 0.5, 0.5], ["F", "3c", 0, 0.5, 0.5]], "relaxed_in": "r²SCAN", "starting_structure": "a calculated one from the Materials Project"}, "ground_state": {"method": "r²SCAN", "program": "our DFT code", "energy_above_hull_meV_per_atom": 0, "magnetic_order": "none"}, "notes_on_the_results": {"notes": ["Charges from +3 to −1 were calculated, in a supercell of 50 atoms whose images lie 10.1 Å apart. There, at one mean-value k-point, away from Γ, VASP relaxed 15 defect structures with PBEsol, and then, with r²SCAN, the best at each charge that the defect held. A relaxation stops, often at its first step in the second functional, once it is predicted to gain under 4 meV more in the first or 8 meV in the second, and that gain is counted. One that runs out of steps may have up to 50 meV left. The size correction (after Kumagai and Oba) uses a static permittivity of 8.1.", "Aligned by the mean electrostatic potential, HSE06's valence-band top lies 1.04 eV below r²SCAN's, and its conduction-band bottom 0.16 eV above r²SCAN's, whose gap is 8.04 eV with the supercell's settings. Unless it is said below, a deep level stays put while those edges move, so its depth changes by that edge's shift.", "At the level (0/−1) the hole is localised on a pair of F that were 3.26 Å apart. Its energy is taken from the orbital that it empties, in the distorted cell with that orbital filled, since r²SCAN would spread it out, and moves with the valence-band top from r²SCAN to HSE06. It isn't known whether the defect can turn positive, since no starting structure put a second hole into the first one's distortion.", "At a charge of −1, it has 6 F at 2.31 Å, where Ca had 6 F at 2.26 Å. At a charge of 0 the defect has the localised hole. It is shared by two F, which close from 3.26 to 2.09 Å and hold 51% and 46% of its orbital.", "At a charge of 0 the defect can capture an electron from the conduction-band bottom, which frees 6.75 eV. The atoms then move, by 6.2 amu^½ Å in mass-weighted distance, and give 2.84 eV to phonons, so the emission peaks at 3.91 eV. Of that relaxation, 0.63 eV is the correction for the cell's size, mostly for the ions' polarisation beyond it. The motion and its forces are only those within the cell. By the forces that set off that motion, the phonons' mean energy is 43 meV, and so the Huang–Rhys factor is 66. That makes the band 0.82 eV wide at half its height in the cold, and 1.00 eV at 300 K. The two states' parabolas cross 1.3 eV up, which is the classical barrier to capture without light. Any error in HSE06's gap passes into these energies. Stiff modes rule the phonons' mean energy, so the Huang–Rhys factor is a lower bound. The electron is taken from its band's edge, though by this method it first traps itself in this crystal, by perhaps 0.23 eV, which would lower the zero-phonon line by as much. In our tests in GaN, this method's emission peaks were 0.15 to 0.9 eV too low.", "By this method a hole also traps itself in the perfect crystal, by 1.48 eV, so no more than the rest of its depth binds it to the defect.", "F₂ is taken as no richer than at 1000 K and 1 bar, and all else is at 0 K. With the Fermi level less than 6.32 eV below the conduction-band bottom its energy is below zero, so it would form until it had pushed the Fermi level back.", "Only the nearest neighbours are listed, so longer bonds may be left out. HSE06 often makes so wide a gap too narrow, by a few tenths of an eV or, in the widest, by over 2 eV, so levels may lie further from one edge or both than is given, and one just inside the true gap may be missed. The edges' error also passes into the formation energies of charged states, and of those with a shallow or localised carrier."]}, "run_times": {"this_property": ["Our DFT code, r²SCAN single point (5 atoms, 5×5×5 k-mesh): 4 s on 4 vCPUs (Intel Xeon).", "Our DFT code, HSE06 single point with band energies (5 atoms, 54 k-points, bands at 1 k-point): 6 s on 16 vCPUs (AMD EPYC).", "Our DFT code, r²SCAN single point with band energies (5 atoms, 256 k-points, bands at 4 k-points): 5 s on 4 vCPUs (Intel Xeon).", "Our DFT code, r²SCAN DFPT Γ-point phonons, permittivity and Born charges with their ground state (5 atoms, 5×5×5 k-mesh, further k-points of its own for the field's response): 15 s on 4 vCPUs (AMD EPYC).", "pydefect, finite-size charge corrections, 22 runs: 1 to 3 s each on 4 vCPUs, summing to 38 s.", "Its runs, timed or not, include those on the perfect crystal, and any on an element, but not those behind its hull of competing phases."]}}